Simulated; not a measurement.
{"formula": "KLiS", "space_group": "P4/nmm", "property": "refractive index and optical absorption", "method": {"name": "r²SCAN by independent particles, moved to HSE06's gap, without excitons, local fields, phonons or spin–orbit coupling", "program": "dft", "known_error": "In our tests on 54 crystals with direct gaps over 1.2 eV, it missed the refractive index measured below the gap by 3% on average, while Abbe numbers were about a quarter too high, and absorption near the edge was often only half the measured."}, "notes": ["The remaining notes are on the crystal's structure and ground state.", "The gap in r²SCAN is typically 20 to 30% too narrow, by our tests."], "caution": "The crystal's structure or ground state is in some doubt; see the notes after the results.", "values": {"refractive_index_at_long_wavelengths": 1.89, "electronic_permittivity": 3.56, "refractive_index_at_589_nm": 1.94, "refractive_index_at_589_nm_by_polarisation": {"across c": 1.94, "along c": 1.96}, "birefringence_at_long_wavelengths": 0.015, "birefringence_at_589_nm": 0.019, "abbe_number": 22, "onset_of_direct_absorption_at_1_per_μm_eV": 4.23, "onset_above_band_gap_eV": 0.06, "onset_of_direct_absorption_at_10_per_μm_eV": 4.87, "direct_absorption_at_589_nm_per_μm": 0, "efficiency_of_an_ideal_solar_cell_0.5_μm_thick_by_direct_absorption_percent": 0.0}, "structure": {"origin_choice": 2, "cell": {"a": 4.309, "c": 6.956}, "sites": [["K", "2c", 0.25, 0.25, 0.3404], ["Li", "2a", 0.75, 0.25, 0], ["S", "2c", 0.25, 0.25, 0.8121]], "relaxed_in": "r²SCAN", "starting_structure": "a calculated one from the Materials Project"}, "ground_state": {"method": "r²SCAN", "program": "dft", "energy_above_hull_meV_per_atom": 0, "magnetic_order": "none"}, "notes_on_the_results": {"notes": ["Every transition is moved up by 0.42 eV, which makes the least direct gap 4.20 eV, as in HSE06. The band gap in HSE06 is 4.16 eV, and without phonons nothing is absorbed between the two.", "The transition across r²SCAN's least direct gap, at Γ, is allowed: its Kane energy 2|p|²/m is 4.20 eV, as a mean over polarisations (6.3 across c and 0.00 along c). That is summed over the 2 transitions within about 0.03 eV of the lowest.", "Some polarisation reaches 1 per μm at 4.21 eV, and at 4.44 eV all of them do, a spread of 0.23 eV. By axis, it is first reached at 4.21 eV across c and 4.44 eV along c.", "Up to 11 eV, the mean ε₂, smoothed, has peaks of 6.3 at 6.0 eV and 9.3 at 7.4 eV.", "The onsets share the error of HSE06's gap. In our tests on crystals other than halides to which it gave 4 to 6 eV, HSE06 missed 14 measured band gaps by 0.4 eV on average, nearly always too narrow, and 28 edges of absorption by as much, either way.", "The remaining notes are on the crystal's structure and ground state.", "Learned potentials relaxed some other structures of this formula and put them higher, and DFT didn't calculate them, so one may still be lower."]}, "run_times": {"this_property": ["HSE06 single point with band energies (6 atoms, 75 k-points, bands at 2 k-points): 8 s on 16 vCPUs (AMD EPYC).", "r²SCAN single point with independent-particle optics, 2 runs (6 atoms, 128 k-points): 5 s (1 k-point for the optics, 14 empty bands) and 19 s (26 empty bands) on 4 vCPUs.", "Together these used 3.7 vCPU-minutes."]}}